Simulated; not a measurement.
{"formula": "V5WRu2", "space_group": "I4/mmm", "property": "relaxed structure and formation energy", "method": {"name": "r²SCAN", "program": "dft", "known_error": "On alloys and other crystals with few anions or none in our tests, it missed measured formation enthalpies by 0.05 eV per atom and volumes by 1.5% on average. Its competing phases and elements may have used any of our builds. Put on one zero, their energies agreed within 0.13 meV per atom in nine of ten, but about one magnetic run in fifty ended in another state."}, "notes": ["A learned potential took the relaxation's first steps, and DFT finished it. No distortion of lower symmetry was looked for, except any that an order of spins or orbitals brings, so the crystal may be unstable against one.", "The values with spin–orbit coupling rest on a further run, with no atom moved. All the others leave it out.", "The hull is built from a list of measured and predicted phases of these elements, in the same method. Most of those were relaxed by a learned potential and then loosely by DFT, which in a few left the potential's cell as it was.", "In our tests the cohesive energies of 22 transition metals missed by 0.4 eV per atom on average, and a compound carries its elements' errors in proportion.", "The states at the Fermi level are averaged over about 0.1 eV.", "A label such as V1 counts that element's sites, in the structure's order.", "The formation energy is relative to bcc V, bcc W and hcp Ru.", "Our list of phases has no other structure of this formula, so none was compared."], "structure": {"cell": {"a": 4.233, "c": 12.091}, "sites": [["V", "2a", 0, 0, 0], ["V", "8g", 0, 0.5, 0.1246], ["W", "2b", 0, 0, 0.5], ["Ru", "4e", 0, 0, 0.2491]], "relaxed_in": "r²SCAN", "before_relaxation": {"source": "a calculated one from the Alexandria database", "space_group": "I4/mmm", "cell": {"a": 4.264, "c": 12.159}, "sites": [["V", "2a", 0, 0, 0], ["V", "8g", 0, 0.5, 0.1238], ["W", "2b", 0, 0, 0.5], ["Ru", "4e", 0, 0, 0.2491]]}}, "values": {"formation_energy_eV_per_atom": -0.303, "energy_above_hull_meV_per_atom": 17, "cohesive_energy_eV_per_atom": 5.79, "band_gap_eV": 0.0, "states_at_fermi_level_per_eV_per_atom": 0.62, "unenhanced_sommerfeld_coefficient_mJ_per_K2_per_mol_of_atoms": 1.47, "density_g_per_cm3": 9.82, "volume_Å3_per_atom": 13.54, "magnetic_order": "none", "list_of_orders": [{"order": "parallel spins (0.4 μB on V)", "energy_meV_per_magnetic_atom": -6.1}, {"order": "no moments", "energy_meV_per_magnetic_atom": 0}], "formation_energy_with_spin_orbit_eV_per_atom": -0.3, "band_gap_with_spin_orbit_eV": 0.0, "states_at_fermi_level_with_spin_orbit_per_eV_per_atom": 0.62, "dimensions_of_bonding": 3, "is_polar": false, "nearest_neighbours_Å": {"V–Ru": 2.6, "V–V": 2.6, "V–W": 2.6}, "neighbours": {"V1": "8 V at 2.60 Å, 4 W at 2.99 Å and 2 Ru at 3.01 Å", "V2": "4 Ru (2 at 2.60 and 2 at 2.61 Å), 8 V (2 at 2.60 and 6 at 2.99 to 3.03 Å) and 2 W at 2.60 Å", "W": "12 V (8 at 2.60 and 4 at 2.99 Å) and 2 Ru at 3.03 Å", "Ru": "9 V (4 at 2.60, 4 at 2.61 and 1 at 3.01 Å), 4 Ru at 2.99 Å and 1 W at 3.03 Å"}, "lowest_mixture_of_other_formulas": [{"formula": "V5Ru2", "space_group": "C2/m", "share_of_atoms": 0.625, "formation_energy_eV_per_atom": -0.361, "structure_is_by_analogy": true}, {"formula": "V2Ru", "space_group": "I4/mmm", "share_of_atoms": 0.214, "formation_energy_eV_per_atom": -0.374, "structure_is_from": "OQMD"}, {"formula": "V2W7", "space_group": "P-3m1", "share_of_atoms": 0.161, "formation_energy_eV_per_atom": -0.087, "structure_is_by_analogy": true}], "energy_above_that_mixture_meV_per_atom": 17}, "notes_on_the_results": {"notes": ["This is the lowest state found from nine collinear starts. The list's distances and energies, per magnetic atom, are from rougher runs with fewer k-points, on the structure relaxed from parallel spins. With the two compared states relaxed and with the full k-points, the lowest of them loses its moments. The atoms that count as magnetic here are 1/5 of the V."]}, "run_times": {"relaxation_and_ground_state": ["The learned potential PET-OMat, first guess at the structure, which DFT may not use (8 atoms): 8 s on 4 vCPUs (AMD EPYC).", "r²SCAN single point, 15 runs: from 8 s (8 atoms, 288 k-points, light settings) to 40 s (8 atoms, 800 k-points, spin-polarised) on 4 vCPUs (AMD EPYC), summing to 5.2 min.", "r²SCAN single point (16 atoms, 144 k-points, spin-polarised, light settings): 13 s on 16 vCPUs (AMD EPYC).", "r²SCAN relaxation, 3 runs (8 atoms): from 9 s (800 k-points, 4 steps) to 20 s (400 k-points, spin-polarised, 6 steps) on 16 vCPUs (AMD EPYC), summing to 46 s.", "r²SCAN single point (16 atoms, 144 k-points, spin-polarised, light settings): 3.0 min on 4 vCPUs (AMD EPYC).", "r²SCAN single point (16 atoms, 144 k-points, spin-polarised, light settings): 42 s on 16 vCPUs (AMD EPYC).", "r²SCAN single point with band energies (8 atoms, 400 k-points, bands at 184 k-points): 20 s on 4 vCPUs (AMD EPYC).", "r²SCAN single point with density of states (8 atoms, 243 k-points, 1,944-point k-mesh for the density of states): 16 s on 4 vCPUs (AMD EPYC).", "r²SCAN+SOC single point with density of states (8 atoms, 243 k-points, 1,944-point k-mesh for the density of states): 25 s on 16 vCPUs (AMD EPYC).", "Together these used 69 vCPU-minutes."]}}